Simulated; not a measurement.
{"formula": "NiMnFeO4", "space_group": "Imma", "property": "infrared spectrum", "method": {"name": "PBEsol+U (U = 3.5 eV on Fe, 3.9 eV on Mn and 6.2 eV on Ni), from the harmonic vibrations at Γ and the Born charges", "program": "dft", "known_error": "In our tests of r²SCAN on 200 measured infrared and Raman lines of 41 crystals, half of the frequencies were within 1.6% and nine in ten within 7%, soft ones worst, but no intensity was compared with a measurement; none of those tests was on a magnet or was in PBEsol+U."}, "notes": ["By symmetry, the optical modes are 5Ag + 2B1g + 4B2g + 4B3g, seen in Raman spectra alone; 8B1u + 6B2u + 6B3u, seen in infrared spectra alone; and 4Au, seen in neither.", "Only a few kinds of bond are examined in naming a mode's motion, so it may also stretch others.", "The lines are at their harmonic, transverse frequencies, and a negative one is imaginary. Stability away from Γ wasn't calculated. Intensities are areas, averaged over directions and for a mole of the formula as it's written. A relative one has the largest as 100, and is null where symmetry forbids the line. Brackets give the direction of the field that is absorbed. Only the main shares of the kinetic energy are given.", "The remaining notes are on the crystal's structure and ground state.", "In our tests on oxides, the gap in r²SCAN with a U missed measured ones by 0.5 eV on average, and was about as often too wide as too narrow.", "r²SCAN+U can choose the wrong magnetic order, or give one to a crystal that really has none."], "structure": {"cell": {"a": 5.935, "b": 6.049, "c": 8.116}, "sites": [["Ni", "4c", 0.25, 0.25, 0.25], ["Mn", "4a", 0, 0, 0], ["Fe", "4e", 0, 0.25, 0.6341], ["O", "8h", 0, 0.0137, 0.2338], ["O", "8i", 0.2381, 0.25, 0.9977]], "relaxed_in": "r²SCAN+U (U = 2.4 eV on Ni, 1.7 eV on Mn and 2.5 eV on Fe)", "starting_structure": "a calculated one from the Materials Project"}, "values": {"infrared_active_lines": 20, "strongest_line_cm-1": null}, "ground_state": {"method": "r²SCAN+U", "program": "dft", "energy_above_hull_meV_per_atom": 4, "magnetic_order": "ferrimagnetic"}, "notes_on_the_results": {"notes": ["In r²SCAN+U the gap is under 0.3 eV, so the crystal was relaxed again in PBEsol+U, with a U of 3.5 eV on Fe, 3.9 eV on Mn and 6.2 eV on Ni. These results are for that crystal, and the structure that is given is the one from which it began. The new cell is 0.3% smaller, and its gap on the k-mesh is 0.09 eV. In PBEsol+U the gap is only 0.09 eV, under our limit of 0.1 eV, below which the response to a field may not be converged. So the spectrum's numbers are only as calculated, and the instability is unsure too. None but the number of lines counts as a value.", "The Born charges, as means over directions and each element's atoms, are 2.07 for Ni, 3.24 for Mn, 3.37 for Fe and −2.17 for O. A line's dipole needn't follow from the mean Born charges, since their principal values run from −3.40 to −1.27 for O.", "An imaginary frequency means that in PBEsol+U the crystal would distort along that vibration. Moving the atoms along the vibration at 248i cm⁻¹ would lower the space group to C2/c.", "The highest longitudinal wave lies at 699 cm⁻¹."]}, "run_times": {"this_property": ["PBEsol+U single point, 4 runs (14 atoms, spin-polarised): from 7 s (45 k-points, light settings) to 11 s (4×4×4 k-mesh) on 4 vCPUs (AMD EPYC), summing to 36 s.", "PBEsol+U single point (14 atoms, 576 k-points, spin-polarised): 15 s on 16 vCPUs (AMD EPYC).", "PBEsol+U search for the lowest filling of the orbitals, 2 runs (14 atoms, 16 k-points, spin-polarised, light settings): 6 to 8 s each on 4 vCPUs (AMD EPYC).", "PBEsol+U relaxation (14 atoms, 288 k-points, spin-polarised, 5 steps): 16 s on 16 vCPUs (AMD EPYC).", "PBEsol+U single point with band energies, 2 runs (14 atoms, 576 k-points, spin-polarised): 15 s (bands at 24 k-points) and 25 s (bands at 244 k-points) on 16 vCPUs (AMD EPYC).", "PBEsol+U DFPT Γ-point phonons, permittivity and Born charges with their ground state (14 atoms, 288 k-points, 972-point k-mesh for the density and further k-points of its own for the field's response, spin-polarised): 3.0 min on 32 vCPUs (AMD EPYC).", "Together these used 2.0 vCPU-hours."]}}